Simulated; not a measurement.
{"formula": "BaCuZn2", "space_group": "R3m", "property": "orbital make-up of the electronic states", "method": {"name": "r²SCAN, with Löwdin's projections of the states", "program": "our DFT code", "known_error": "In our tests on 61 crystals, our DFT code and VASP agreed within 0.05 eV on a centre and 1 point on a share nine times in ten, but another choice of orbitals often changes a share by 10 to 60% of itself, and typically moves a centre by 0.1 eV, or by 0.3 for an early metal's d and 0.7 for a metal's p."}, "notes": ["Our DFT code projects the states on free atoms' orbitals, made orthogonal by Löwdin's method, and our own script averages over energy, so counts and shares are approximate.", "A shell's centre is the mean energy of the middle 80% of its filled states, over all its element's atoms, and its marks are the means around their 10% and 90% points. Its count includes its share of the bonds, so a formally empty shell has one too.", "In our tests against measurement (in arXiv:1505.05245 and arXiv:2007.11150), r²SCAN put the d states of Zn and Cd 1.6 to 3.2 eV too high.", "Energies are from the Fermi level, and states are counted down to −12 eV, or −17 for Ba 5p and Zn 3d. A shell may have gaps between its marks, so its centre is a mean and needn't be a level. Weight in a distant band can pull a mark far out, and the centre too.", "Densities of states are of both spins, and are converged to about 5%, except beside narrow peaks and in dips. Those at the Fermi level are averaged over about 0.1 eV, so beside a steep edge they take in its tail.", "The empty d shell of Ba is projected on for the shares, and not for the counts.", "The d shell of Ba is wide enough to take in part of the neighbours' states, so its weight at the Fermi level can be too high.", "These states are calculated without spin–orbit coupling, which would split Ba 5p."], "caution": "Some of these results are doubtful; see the notes after them.", "structure": {"cell": {"a": 4.335, "c": 17.305}, "sites": [["Ba", "3a", 0, 0, 0], ["Cu", "3a", 0, 0, 0.1861], ["Zn", "3a", 0, 0, 0.5071], ["Zn", "3a", 0, 0, 0.8129]], "relaxed_in": "r²SCAN", "starting_structure": "a calculated one from the Alexandria database"}, "values": {"filled_shells": {"Ba 5p": {"electrons_per_atom": 6.0, "centre_eV": -14.24, "lower_mark_eV": -14.5, "upper_mark_eV": -14.1}, "Cu 3d": {"electrons_per_atom": 9.8, "centre_eV": -3.04, "lower_mark_eV": -3.7, "upper_mark_eV": -2.6}, "Zn 3d": {"electrons_per_atom": 10.0, "centre_eV": -7.4, "lower_mark_eV": -7.9, "upper_mark_eV": -7.0}}, "states_at_the_fermi_level_per_eV_per_atom": 0.52, "mean_states_per_eV_per_atom_in_ranges_from_the_fermi_level": {"−1.5 to 0 eV": 0.43, "−0.3 to 0 eV": 0.63, "0 to 0.3 eV": 0.51, "0 to 1.5 eV": 0.66}, "shares_at_the_fermi_level_percent": {"Ba 5d": 45, "Cu 3d": 4, "Zn 3d": 1, "the rest": 50}, "states_at_the_fermi_level_per_eV_per_atom_of_its_element": {"Ba 5d": 0.93, "Cu 3d": 0.092, "Zn 3d": 0.008}}, "ground_state": {"method": "r²SCAN", "program": "our DFT code", "energy_above_hull_meV_per_atom": 7, "magnetic_order": "none"}, "notes_on_the_results": {"notes": ["Within 1.5 eV of the Fermi level the density of states, per eV and atom and averaged over about 0.1 eV, is highest (1.04) at +1.35 eV. Within 1.5 eV of the Fermi level it is lowest (0.32) at −0.65 eV.", "The rest of the states lies in shells that aren't named, such as most elements' outer s, or in no orbital, as between the atoms. At the Fermi level it is so large that the named shells are a poor description. Most metals' empty p shells aren't projected on, so their neighbours' counts and shares take in part of that weight.", "The remaining notes are on the crystal's structure and ground state.", "The crystal lies 7 meV per atom above another structure of this formula, one from Alexandria in space group P2_1/m."]}, "run_times": {"this_property": ["Our DFT code, r²SCAN single point with density of states, 2 runs (4 atoms, 10×10×10 k-mesh, 18×18×18 k-mesh for the density of states): 28 to 41 s each on 16 vCPUs (Intel Xeon).", "Of these, the runs added for the analysis of the shells (methods run: r²SCAN) used 7.5 vCPU-minutes.", "Of these, the runs added for the analysis of the Fermi level (methods run: r²SCAN) used 11 vCPU-minutes.", "A calculation may also rest on runs that weren't added for it."]}}